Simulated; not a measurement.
{"step": "Mo(cyclo[CCHCHCHCHCH])(C6H6)* → Mo(C6H6)* + cyclo[CCHCHCHCHCH]*", "abbreviations": {"C6H6": "benzene, C6H6"}, "face": "β-Mo₂N(001)", "about": "Part of a network of reactions for the thermal atomic layer deposition of Mo2N on itself. The slab was cut from the crystal at rev-vdW-DF2's lattice (a = 4.244, c = 7.987 Å), and is 10.3 Å thick, with its lowest 67% of atoms held and Mo and N outermost. In rev-vdW-DF2 it had the lowest surface energy of 12 endings with the film's own formula, of 8 low-index faces that aren't polar, each in its smallest cell. In rev-vdW-DF2's tests of this slab with Cl, CO and an adatom, a finer k-mesh than the energies' moved an energy of adsorption by up to 0.03 eV (1.3%), a wider cell (where the site was the same) by 0.01 eV (0.4%), and more held layers by 0.01 eV (0.6%), where the percentages are of those energies' mean size. In rev-vdW-DF2 3.5% of the bulk crystal's phonon modes are imaginary, down to 125i cm⁻¹, so it may distort, though this slab didn't. By that functional's static energies this ending would take up more N wherever the film is stable, so a lone fragment here binds to a face that would probably be partly covered. Vibrations are taken on a rigid slab, so by the reduced mass the stretch of a bond to one of its N, other than H's, can be a quarter or more too low. The film is taken to be this form of the crystal, though it may grow in another, or be amorphous.", "method": "Plane-wave PAW DFT in our DFT code. rev-vdW-DF2 made the structures and vibrations, from starts that learned potentials proposed, and r²SCAN+rVV10, optB88-vdW and RPBE are single points on those structures. optB88-vdW is close kin to rev-vdW-DF2, so their agreement shows little, and RPBE has no dispersion, so it binds large fragments too weakly. A star marks what is adsorbed. Each fragment is alone in its cell on a clean face, where a film that grows is crowded and rough. Energies are electronic, with no zero-point energy unless they say so. The slab is Mo108N54, with its lowest 108 atoms held, in a cell of 1.62 nm² by 27.5 Å, with a dipole correction. Its k-mesh is 2×2 shifted for structures and 2×2 shifted for energies, which are extrapolated from a Gaussian smearing of 0.2 eV. Each energy had a search for lower electronic states. rev-vdW-DF2's also tested for a magnet, and the other methods have spin only where it found one. Wavenumbers are with the slab held still, so by the reduced mass the stretch of a bond to one of its atoms is too low, by up to about half where that atom is much the lighter. Reactants and products are each at their lowest found, and apart, from runs that aren't among those timed here. Atoms count as bonded within 1.22 times the sum of their covalent radii plus 0.1 Å, and hollows of different stacking aren't told apart.", "search": "The learned potential PET-MAD began 64 scans, and refined the lowest, which it also tried at 24 other places. Another learned potential climbed from 32 copies of the lowest tops. DFT tried 1 of the lowest paths, and a lower one may exist. Moves between sites and conformers are taken to be faster than the step. One calculator jumped between all these structures, which is the likely cause of any warning on its trajectory's energy.", "known_errors": ["Against 15 barriers of small molecules on Ru, Rh, Ir and NiAl, derived from measurements (three are those of functionals that match molecular beams, one of them RPBE), the mean absolute error was 0.41 eV (46% of the mean size) in rev-vdW-DF2, 0.50 (55%) in r²SCAN+rVV10, 0.35 (39%) in optB88-vdW and 0.16 (18%) in RPBE. On average rev-vdW-DF2 put the 7 from the gas 0.56 eV (77%) too low, the 5 splittings on the surface 0.29 eV (31%) too low and the 3 recombinations 0.28 eV (22%) too high. In rev-vdW-DF2, 29 differences between them of over 0.2 eV (0.87 on average) were 58% off, and 86% had the right sign. So rev-vdW-DF2 missed our pass mark (0.2 eV and 25%, with differences under 50% off and 85% right in sign). RPBE met it. Trends between faces are barely tested. No measured case had a halogen, a precursor or a large ligand, or was on Mo or a silicide.", "In all 26 whole reactions that were checked against tabulated enthalpies (of metal halides, carbonyls and RuO₄), all four methods put the way from the gaseous precursor to the film too far uphill, by a mean 1.6 to 1.9 eV a molecule (47% to 57% of the mean size). Their spread doesn't show this error, and how it's shared among the steps is unknown.", "A random 162 steps were searched again on PET-MAD alone, about three times as hard and from another seed. In rev-vdW-DF2 its top was over 0.1 eV lower (about 14% of a typical barrier) in 24, and that much higher in 11. Only 10 of the lower ones were converged saddles that lead to the products, and those were at most 0.5 eV lower.", "As a test of the program alone, VASP made r²SCAN+rVV10 single points on the same structures for 1099 steps of smaller fragments without spin. Its barriers differed from our DFT code's by a mean 0.004 eV (0.6% of their mean size), and by at most 0.03."], "outcome": "The top is a saddle that was converged on DFT's forces, with a negative curvature along its mode. DFT relaxations from its two sides gave the structures before and after it. Those could stop at 0.05 eV/Å, so either may be a shelf and no true minimum.", "top_above_the_reactants_eV": {"rev-vdW-DF2": 1.77, "r²SCAN+rVV10": 1.98, "optB88-vdW": 1.78, "RPBE": 2.04, "range": "0.27 eV, 14% of their mean size (0.21 eV without RPBE)"}, "reaction_energy_eV": {"rev-vdW-DF2": 0.69, "r²SCAN+rVV10": 0.92, "optB88-vdW": 0.67, "RPBE": 0.11, "range": "0.81 eV, 136% of their mean size (0.25 eV without RPBE)", "signs": "agree"}, "rates": {"about": "By transition-state theory, at kT/h over the highest in free energy of the top and the two sides, with no tunnelling, diffusion or count of equivalent paths. Where two fragments meet, a constant is per site, and is to be multiplied by both coverages. The adsorbate's atoms vibrate harmonically on a rigid slab, with imaginary modes and those under 50 cm⁻¹ raised to that, which understates the entropy of what is loosely bound.", "°C": [200, 300, 400], "forward": {"rev-vdW-DF2_zero_point_change_to_the_top_eV": 0.01, "rev-vdW-DF2_prefactor_over_the_top_at_300_°C_per_s": "7.8e+12", "log10_rate_constant_per_s": {"rev-vdW-DF2": [-6.1, -2.8, -0.5], "r²SCAN+rVV10": [-8.3, -4.6, -2.0], "optB88-vdW": [-6.2, -2.9, -0.5], "RPBE": [-9.0, -5.2, -2.5], "range": [2.9, 2.4, 2.0], "range_without_RPBE": [2.2, 1.8, 1.5]}}, "backward": {"rev-vdW-DF2_zero_point_change_to_the_top_eV": -0.1, "rev-vdW-DF2_prefactor_over_the_top_at_300_°C_per_s": "3.5e+11", "log10_rate_constant_per_s": {"rev-vdW-DF2": [1.1, 2.9, 4.2], "r²SCAN+rVV10": [1.4, 3.2, 4.4], "optB88-vdW": [0.7, 2.6, 4.0], "RPBE": [-8.0, -4.6, -2.2], "range": [9.4, 7.8, 6.6], "range_without_RPBE": [0.7, 0.6, 0.4]}}}, "in_rev-vdW-DF2": {"apart": {"Mo(cyclo[CCHCHCHCHCH])(C6H6)*": "Mo to 4 Mo; C to 1 Mo (×9); C to 2 Mo", "Mo(C6H6)*": "Mo to 4 Mo", "cyclo[CCHCHCHCHCH]*": "C to 2 Mo (×2); H to 1 Mo; C to 1 Mo (×2)"}, "along_the_path": {"before": {"eV_against_the_top_on_the_structures_mesh": -0.48, "parting_Mo1–C14_Å": 2.12, "bonded": "Mo to 4 Mo; C to 1 Mo (×8); C to 2 Mo (×2); H to 1 Mo (×2)"}, "top": {"eV_against_the_top_on_the_structures_mesh": 0.0, "parting_Mo1–C14_Å": 2.79, "bonded": "Mo to 5 Mo; C to 1 Mo (×8); C to 2 Mo (×2); H to 1 Mo (×2)"}, "after": {"eV_against_the_top_on_the_structures_mesh": -0.33, "parting_Mo1–C14_Å": 3.58, "bonded": "Mo to 5 Mo; C to 1 Mo (×6); C to 2 Mo (×2); H to 1 Mo (×2)"}}, "at_the_top": {"bonds_to_the_slab_Å": {"Mo1–Mo(s)": [2.4, 2.52, 2.6, 2.79, 3.32], "C2–Mo(s)": [2.35], "C8–Mo(s)": [2.28], "C10–Mo(s)": [2.33, 2.37], "H11–Mo(s)": [2.09], "C12–Mo(s)": [2.25, 2.49], "H13–Mo(s)": [2.11], "C14–Mo(s)": [2.08], "C15–Mo(s)": [2.4], "C17–Mo(s)": [2.69], "C19–Mo(s)": [2.39], "C21–Mo(s)": [2.7], "C23–Mo(s)": [2.42]}, "own_bonds_Å": {"Mo1–C2": 2.52, "C2–C4": 1.46, "C4–C6": 1.36, "C6–C8": 1.44, "C8–C10": 1.46, "C10–H11": 1.15, "C2–C12": 1.48, "C10–C12": 1.48, "C12–H13": 1.15, "C14–C15": 1.47, "C15–C17": 1.39, "C17–C19": 1.45, "C19–C21": 1.45, "C14–C23": 1.47, "C21–C23": 1.39}, "bader_charge_e": -1.62, "bader_charges_e": {"Mo1": 0.25, "C2": -0.25, "C4": -0.04, "C6": -0.02, "C8": -0.17, "C10": -0.26, "C12": -0.25, "C14": -0.4, "C15": -0.17, "C17": -0.06, "C19": -0.18, "C21": -0.07, "C23": -0.16}, "work_function_eV": {"clean": 4.16, "with_it": 3.74}, "d_band_centre_of_the_bonded_atoms_when_clean_eV": -0.32, "largest_move_of_a_slab_atom_Å": 0.29, "wavenumbers_cm-1": "65i 95 107 113 121 145 151 174 209 209 227 259 307 316 322 401 438 462 470 547 552 559 581 609 625 685 688 717 756 777 795 849 880 885 885 896 914 933 945 957 967 989 999 1056 1097 1101 1124 1138 1144 1159 1198 1259 1296 1309 1343 1349 1354 1401 1412 1487 1533 2441 2457 2865 3040 3045 3045 3046 3059 3063 3067 3077", "structure_Å": "Mo1 0.00 0.00 1.20; C2 -0.20 -2.30 2.20; H3 0.67 -1.79 2.67; C4 -1.44 -2.24 2.95; H5 -1.62 -1.38 3.61; C6 -2.39 -3.22 2.84; H7 -3.33 -3.13 3.39; C8 -2.17 -4.41 2.05; H9 -2.76 -5.28 2.32; C10 -0.85 -4.65 1.48; H11 -0.45 -5.69 1.77; C12 0.14 -3.56 1.50; H13 1.22 -3.88 1.70; C14 2.77 0.08 1.55; C15 3.46 -1.14 2.01; H16 2.89 -2.03 2.29; C17 4.83 -1.11 2.24; H18 5.34 -2.00 2.61; C19 5.59 0.12 2.07; H20 6.60 0.13 2.50; C21 4.80 1.32 2.23; H22 5.29 2.23 2.59; C23 3.43 1.32 2.00; H24 2.83 2.19 2.26; Mo(s) -0.44 0.11 -2.09; Mo(s) 1.86 0.12 -0.32; Mo(s) -2.40 0.08 -0.22; Mo(s) -0.37 -2.10 -0.14; Mo(s) -0.40 2.14 -0.23; Mo(s) -2.38 -4.21 -0.21; Mo(s) -0.30 -6.16 -0.26; Mo(s) 1.73 -4.11 -0.34; Mo(s) 4.02 -1.92 -0.19; Mo(s) 6.06 0.10 -0.27; Mo(s) 3.99 2.17 -0.20"}}, "notes": ["Whatever has over nine atoms other than H is in a wider cell than the rest. Each energy is taken against its own cell's clean slab."], "doubts": ["Some of these results are doubtful; see the notes after them."], "notes_on_the_results": {"doubts": ["Mo(cyclo[CCHCHCHCHCH])(C6H6)* has a ring that lies on the slab, and holds its Mo by only one carbon, so it's well on the way to splitting."]}, "run_times": ["a search for a fragment's poses with the learned potential PET-MAD (186 atoms): 2,193 s on 16 vCPUs (AMD EPYC).", "a search for a step's saddles with the learned potential PET-MAD (186 atoms): 3,508 s on 16 vCPUs (AMD EPYC).", "rev-vdW-DF2 search for a saddle and its ends in our DFT code, with the learned potential PET-MAD choosing the steps, 2 runs (186 atoms): 2,009 to 2,899 s each on 16 vCPUs (Intel Xeon).", "rev-vdW-DF2 relaxation of a slab in our DFT code (162 atoms): 446 s on 16 vCPUs (Intel Xeon).", "rev-vdW-DF2 single point on a slab in our DFT code, with a search for lower electronic states, 3 runs (162 to 186 atoms): 73 to 1,043 s each on 16 vCPUs (AMD EPYC, Intel Xeon).", "r²SCAN+rVV10 single point on a slab in our DFT code, with a search for lower electronic states, 2 runs (162 to 186 atoms): 229 to 578 s each on 16 vCPUs (AMD EPYC, Intel Xeon).", "optB88-vdW single point on a slab in our DFT code, with a search for lower electronic states, 2 runs (162 to 186 atoms): 88 to 106 s each on 16 vCPUs (Intel Xeon).", "RPBE single point on a slab in our DFT code, with a search for lower electronic states, 2 runs (162 to 186 atoms): 68 to 77 s each on 16 vCPUs (AMD EPYC).", "searches for saddles and their ends with a learned potential, and not DFT (186 atoms): 34 s on one shared H100.", "rev-vdW-DF2 force constants of an adsorbate by finite differences in our DFT code, 4 runs (186 atoms): 5,408 to 6,819 s each on 16 vCPUs (Intel Xeon)."]}